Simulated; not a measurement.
{"guest": "P", "face": "CoAl(110)", "about": "P in place of Al, from the face inwards. That bears on whether it gathers at the face of a growing film of CoAl, or is buried in it. The face was cut from the crystal with a = 2.84 Å, with Al and Co outermost. It's the face that NiAl and RhAl have lowest in rev-vdW-DF2, and its surface energy is 5% above that of CoAl's own lowest, (210), at the middle of the film's range of chemical potentials. In r²SCAN+rVV10 a thinner clean slab has a lower magnetic state, which isn't used.", "method": "Plane-wave PAW DFT in VASP 6.6.1, with its usual datasets at 450 eV. rev-vdW-DF2 made the structures, from the proposals of the learned potential PET-MAD. RPBE, BEEF-vdW and r²SCAN+rVV10 are single points on those, with all lengths scaled to each one's own lattice. The face is an ideal one, in a small cell with no other defect, and energies are electronic unless they say otherwise. The slab is Al36Co36, 10.1 Å thick with its lowest 24 atoms held, in a cell of 0.68 nm² by 23.5 Å. Its k-mesh is 3×3 for structures and 4×4 shifted for energies, which are extrapolated from a Gaussian smearing of 0.2 eV, and have a dipole correction. The slab's runs have no spin, and each state was tested for a magnet from one start in rev-vdW-DF2. Against rev-vdW-DF2's, lengths are +1.3% in RPBE, +0.7% in BEEF-vdW, -0.7% in r²SCAN+rVV10. The guest is counted from PH3 less 3/2 H2, in the gas, and the atom that it replaces from solid Al, which needn't be in equilibrium with this compound.", "search": "One Al atom was replaced in each of 3 of its planes. At each site, PET-MAD relaxed 32 starts up to 1.5 Å off the site, and DFT the lowest one or two that stayed within 2.4 Å of it and left the other atoms on theirs. Any structure in which whole planes of the film had slid was set aside, even if lower, since these values are for the unfaulted film. The guest may be lower between the atoms, on top of the face, or where a neighbour has filled the site, none of which is sought here, and nor is any barrier.", "known_errors": ["Our check against measurements, mostly quoted ones, had only lone atoms in pure metals, with no halogen and only two on a lattice site. It added the interstitials' zero-point energies. For the deepest H's energy against the enthalpy of solution in the bulk, in 14 cases (H), rev-vdW-DF2 was off by a mean 0.11 eV (24% of their mean size), and by 21% in the changes between them, which met our mark. The first figure is 42% in RPBE, 52% in BEEF-vdW and 23% in r²SCAN+rVV10. For the face's state against the deepest, beside the enthalpy of segregation, in 15 cases (C, S, Si and H), rev-vdW-DF2 was off by a mean 0.29 eV (23% of their mean size), and by 56% in the changes between them, which missed our mark. The first figure is 25% in RPBE, 25% in BEEF-vdW and 30% in r²SCAN+rVV10. Those on a lattice site were off by 0.70 eV (50%) and 0.75 eV (79%), against measurements that we had marked beforehand as weak.", "In random samples, the differences between a case's states and tops moved by a mean 0.01 eV (1% of their mean size) and at most 0.10 eV, in 174 cases, with two more k-points each way in rev-vdW-DF2. Lone atoms' formation energies then moved by a mean 0.01 eV (1% of their mean size) and at most 0.14 eV, in 171 cases. The Bader charges' grid wasn't tested.", "Our DFT code, a second code with its own datasets, differed on the energies between states and tops by a mean 0.02 eV (1% of their mean size) and at most 0.14 eV, in 122 cases, and in r²SCAN+rVV10 by a mean 0.02 eV (1% of their mean size) and at most 0.15 eV, in 122 cases. It didn't repeat the formation energies.", "On lattice sites, a larger slab moved those differences in rev-vdW-DF2 by a mean 0.11 eV (13% of their mean size) and at most 0.53 eV, in 18 cases, and the formation energies by a mean 0.09 eV (5% of their mean size) and at most 0.59 eV, in 20 cases.", "Between the atoms, a larger slab moved those differences in rev-vdW-DF2 by a mean 0.08 eV (4% of their mean size) and at most 0.37 eV, in 9 cases, and the formation energies by a mean 0.05 eV (4% of their mean size) and at most 0.20 eV, in 9 cases.", "With three times the starts, on the same potential, 1 of 119 states and 1 of 15 tops were new or over 0.05 eV lower."], "sites": [{"site_under_the_outermost_atoms_Å": 0.0, "the_guest_lies": "in the site", "formation_energy_eV": {"rev-vdW-DF2": -0.83, "RPBE": -0.36, "BEEF-vdW": -0.62, "r²SCAN+rVV10": -0.74, "range": "0.47 eV, 74% of their mean size", "signs": "agree"}, "energy_over_that_at_4.1_Å_eV": {"rev-vdW-DF2": -0.99, "RPBE": -1.05, "BEEF-vdW": -1.06, "r²SCAN+rVV10": -1.27, "range": "0.28 eV, 26% of their mean size", "signs": "agree"}, "in_rev-vdW-DF2": {"move_off_the_site_Å": 0.18, "height_over_the_clean_face's_outermost_atoms_Å": -0.18, "nearest_neighbours_Å": {"Co": [2.32, 2.32, 2.32, 2.32, 2.38, 2.38]}, "bader_charge_e": -0.51, "largest_move_of_a_film_atom_Å": 0.14, "it_and_its_neighbours_Å": "P 0.00 0.00 -0.18; Co -1.36 -1.88 -0.21; Co 1.36 1.88 -0.21; Co -2.24 0.61 -0.21; Co 2.24 -0.61 -0.21; Co 0.46 -1.30 -2.12; Co -0.46 1.30 -2.12"}}, {"site_under_the_outermost_atoms_Å": 2.1, "the_guest_lies": "in the site", "formation_energy_eV": {"rev-vdW-DF2": -0.37, "RPBE": 0.21, "BEEF-vdW": -0.05, "r²SCAN+rVV10": -0.09, "range": "0.58 eV, 322% of their mean size", "signs": "differ"}, "energy_over_that_at_4.1_Å_eV": {"rev-vdW-DF2": -0.53, "RPBE": -0.48, "BEEF-vdW": -0.49, "r²SCAN+rVV10": -0.62, "range": "0.14 eV, 26% of their mean size", "signs": "agree"}, "in_rev-vdW-DF2": {"move_off_the_site_Å": 0.04, "height_over_the_clean_face's_outermost_atoms_Å": -2.15, "nearest_neighbours_Å": {"Co": [2.23, 2.23, 2.35, 2.35, 2.36, 2.37, 2.37, 2.37]}, "bader_charge_e": -0.39, "largest_move_of_a_film_atom_Å": 0.18, "it_and_its_neighbours_Å": "P 0.00 0.00 -2.15; Co 0.43 -1.23 -0.34; Co -0.43 1.23 -0.34; Co 0.45 -1.28 -4.07; Co -0.45 1.28 -4.07; Co -2.28 0.63 -2.16; Co 2.28 -0.63 -2.16; Co -1.38 -1.93 -2.16; Co 1.38 1.93 -2.16"}}, {"site_under_the_outermost_atoms_Å": 4.1, "the_guest_lies": "in the site", "formation_energy_eV": {"rev-vdW-DF2": 0.16, "RPBE": 0.69, "BEEF-vdW": 0.44, "r²SCAN+rVV10": 0.53, "range": "0.53 eV, 116% of their mean size", "signs": "agree"}, "in_rev-vdW-DF2": {"move_off_the_site_Å": 0.01, "height_over_the_clean_face's_outermost_atoms_Å": -4.14, "nearest_neighbours_Å": {"Co": [2.3, 2.3, 2.35, 2.35, 2.36, 2.36, 2.37, 2.37]}, "bader_charge_e": -0.44, "largest_move_of_a_film_atom_Å": 0.14, "it_and_its_neighbours_Å": "P 0.00 0.00 -4.14; Co -0.45 1.27 -2.27; Co 0.45 -1.27 -2.27; Co 0.45 -1.28 -6.06; Co -0.45 1.28 -6.06; Co -1.37 -1.93 -4.15; Co 1.37 1.93 -4.15; Co 2.28 -0.64 -4.15; Co -2.28 0.64 -4.15"}}], "run_times": ["rev-vdW-DF2 single points on a crystal at several volumes in VASP, 2 runs (1 to 2 atoms): 338 to 364 s each on 16 vCPUs (AMD EPYC).", "RPBE single points on a crystal at several volumes in VASP, 2 runs (1 to 2 atoms): 19 to 24 s each on 16 vCPUs (AMD EPYC).", "BEEF-vdW single points on a crystal at several volumes in VASP, 2 runs (1 to 2 atoms): 347 to 388 s each on 16 vCPUs (AMD EPYC).", "r²SCAN+rVV10 single points on a crystal at several volumes in VASP, 2 runs (1 to 2 atoms): 83 to 100 s each on 16 vCPUs (AMD EPYC).", "a search with the learned potential PET-MAD, 4 runs (72 atoms): 39 to 66 s each on 16 vCPUs (AMD EPYC, Intel Xeon).", "rev-vdW-DF2 relaxation of a slab in VASP, with the learned potential PET-MAD choosing the steps, 5 runs (72 atoms): 372 to 834 s each on 16 vCPUs (AMD EPYC, Intel Xeon).", "rev-vdW-DF2 single point on a slab in VASP, with Bader's charges by critic2, 4 runs (72 atoms): 454 to 681 s each on 16 vCPUs (AMD EPYC).", "RPBE, BEEF-vdW and r²SCAN+rVV10 single points on a slab in VASP, 4 runs (72 atoms): 2,306 to 3,660 s each on 16 vCPUs (AMD EPYC).", "rev-vdW-DF2 test for spin in VASP, 4 runs (72 atoms): 4,205 to 13,274 s each on 16 vCPUs (AMD EPYC, Intel Xeon).", "rev-vdW-DF2 relaxation of a molecule, and its single points in four functionals, in VASP, 2 runs (2 to 4 atoms): 132 to 197 s each on 16 vCPUs (AMD EPYC)."]}